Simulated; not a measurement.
{"formula": "NaBr·2H2O", "space_group": "P2_1/c", "property": "Seebeck coefficient against doping and temperature", "of": {"carriers": "electrons"}, "method": {"name": "Boltzmann equation at a constant relaxation time, on HSE06's bands with spin–orbit coupling, as our own script fitted them to its levels and r²SCAN's", "program": "The DFT code and BoltzTraP2 26.3.1", "known_error": "In our only tests with gaps over 1 eV in r²SCAN, on three oxides and TiCoSb, whose gaps reach 2.2 eV, it fell short of all 14 measured coefficients, typically by a third. Our checks add no k-points between the lines that a note describes, so a value can occasionally be off by several times what they show, above all where many bands cross near an edge, as in a supercell."}, "notes": ["Each mass is that of one parabolic band with as many electrons and the same conductivity or Seebeck coefficient.", "The values without an axis are for grains of all orientations side by side. In so low a symmetry the axes are the conductivity's principal ones, which are found anew at each doping and temperature.", "While one sign of carrier conducts, the coefficient depends on how the relaxation time changes with energy, and not on its length. The second set of values has scattering in proportion to the density of states, which in doped crystals missed measurements by more, nearly always falling short, and sometimes had the wrong sign.", "The highest power factor is sought among the dopings of 10¹⁷ to 10²¹ per cm³ that give the coefficient the carriers' own sign, and leave the Fermi level within 0.5 eV of the gap.", "Doping only moves the Fermi level in the static crystal's bands, which is crude at 10²¹ per cm³. Phonon drag and polarons are left out, and whether the crystal can be so doped or so heated isn't calculated.", "The remaining notes are on the crystal's structure and ground state.", "The gap in r²SCAN+rVV10 is typically 20 to 30% too narrow, by our tests."], "caution": "Some of these results are doubtful; see the notes after them.", "structure": {"cell": {"a": 6.553, "b": 10.271, "c": 6.637, "beta": 115.31}, "sites": [["Na", "4e", 0.0099, 0.1674, 0.4533], ["O", "4e", 0.2073, 0.6851, 0.8303], ["O", "4e", 0.2211, 0.0115, 0.7234], ["H", "4e", 0.2183, 0.5969, 0.7807], ["H", "4e", 0.2434, 0.0405, 0.8714], ["H", "4e", 0.3609, 0.7036, 0.9373], ["H", "4e", 0.3707, 0.5135, 0.2392], ["Br", "4e", 0.2948, 0.1195, 0.2182]], "relaxed_in": "r²SCAN+rVV10", "starting_structure": "a calculated one from the Materials Project"}, "values": {"net_doping_per_cm3": [1e+18, 1e+19, 1e+20, 1e+21], "seebeck_coefficient_microvolt_per_K": {"300 K": [-383, -194, -59, null], "600 K": [-473, -278, -110, null], "900 K": [-527, -330, -150, null]}, "seebeck_coefficient_with_scattering_by_density_of_states_microvolt_per_K": {"300 K": [-338, -154, -37, null], "600 K": [-426, -233, -75, null], "900 K": [-478, -282, -108, null]}, "seebeck_coefficient_by_axis_microvolt_per_K": {"best conducting": {"300 K": [-383, -194, -59, null], "600 K": [-473, -279, -110, null], "900 K": [-527, -331, -151, null]}, "second": {"300 K": [-383, -194, -59, null], "600 K": [-473, -278, -110, null], "900 K": [-526, -330, -150, null]}, "third": {"300 K": [-383, -194, -59, null], "600 K": [-473, -278, -110, null], "900 K": [-526, -330, -149, null]}}, "conductivity_over_relaxation_time_1e18_per_ohm_m_s": {"300 K": [0.066, 0.65, 6.2, null], "600 K": [0.064, 0.64, 6.1, null], "900 K": [0.062, 0.62, 6.0, null]}, "conductivity_over_relaxation_time_by_axis_1e18_per_ohm_m_s": {"best conducting": {"300 K": [0.067, 0.67, 6.4, null], "600 K": [0.065, 0.65, 6.3, null], "900 K": [0.064, 0.64, 6.2, null]}, "second": {"300 K": [0.067, 0.66, 6.3, null], "600 K": [0.065, 0.64, 6.2, null], "900 K": [0.063, 0.63, 6.1, null]}, "third": {"300 K": [0.063, 0.63, 6.0, null], "600 K": [0.061, 0.61, 5.9, null], "900 K": [0.06, 0.59, 5.8, null]}}, "fermi_level_above_the_conduction_band_bottom_eV": {"300 K": [-0.05, 0.02, 0.18, null], "600 K": [-0.15, -0.03, 0.17, null], "900 K": [-0.28, -0.09, 0.14, null]}, "conductivity_mass_in_electron_masses": {"300 K": [0.43, 0.43, 0.45, null], "600 K": [0.44, 0.44, 0.46, null], "900 K": [0.45, 0.45, 0.47, null]}, "seebeck_mass_in_electron_masses": {"300 K": [0.42, 0.42, 0.43, null], "600 K": [0.43, 0.43, 0.43, null], "900 K": [0.43, 0.43, 0.44, null]}, "highest_power_factor_over_relaxation_time_1e10_W_per_m_K2_s": {"300 K": 2.7, "600 K": 7.5, "900 K": 14}, "doping_at_that_power_factor_per_cm3": {"300 K": 2e+19, "600 K": 7e+19, "900 K": 1e+20}, "seebeck_coefficient_at_that_power_factor_microvolt_per_K": {"300 K": -132, "600 K": -133, "900 K": -134}, "gap_of_these_bands_eV": 5.62}, "ground_state": {"method": "r²SCAN+rVV10", "program": "dft", "energy_above_hull_meV_per_atom": 0, "magnetic_order": "none"}, "notes_on_the_results": {"notes": ["The bands are r²SCAN's, corrected by a fit to HSE06's own levels at 37 k-points. Near the edges the fit misses a point that is left out of it by about 1 meV, on average.", "The bands have a gap of 5.62 eV, against a gap of 4.94 eV in r²SCAN with spin–orbit coupling.", "Within 0.3 eV of their bottom, the conduction bands have minima at Γ (one valley).", "The sums count the calculated bands' states within 1.2 eV of the band edges, with BoltzTraP2's limit on the Fermi function's argument (fd._FD_XMAX) set to 60. For the second set, our script finds the mean squared velocity at each energy in bins of 0.005 meV, on up to eight randomly shifted k-meshes.", "BoltzTraP2 interpolated the bands from 720 k-points that symmetry leaves distinct, and misses further points near the edges by about 1 meV. The crystal's lattice planes lie up to 10.3 Å apart, so each k-point near a band edge was put on a line of 16 across the zone, at right angles to those planes. As a check, the sums were repeated with lines of half as many, and with a Fourier series that is smoother from one line to the next, each time with other random shifts. That changes the given tables of Seebeck coefficients and conductivities by 3% or less, with a coefficient's size taken as at least 86 μV/K and at most 500.", "A null Seebeck coefficient at one doping is where the Fermi level would lie over 0.5 eV beyond the gap, which wasn't calculated."]}, "run_times": {"this_property": ["r²SCAN single point (32 atoms, 24 k-points): 12 s on 4 vCPUs (AMD EPYC).", "r²SCAN single point (32 atoms, 96 k-points): 10 s on 16 vCPUs (AMD EPYC).", "r²SCAN single point with band energies, 3 runs (32 atoms, 24 k-points): from 6 s (bands at 20 k-points) to 9 s (bands at 86 k-points) on 16 vCPUs (AMD EPYC), summing to 23 s.", "r²SCAN+SOC single point with band energies, 4 runs (32 atoms, 24 k-points): from 18 s (bands at 7 k-points) to 50 s (bands at 88 k-points) on 16 vCPUs (AMD EPYC), summing to 2.3 min.", "Gaussian-process model of a hybrid's correction to the bands, 3 runs: 2 s each on 4 vCPUs (AMD EPYC), summing to 6 s.", "HSE06+SOC single point with band energies, 2 runs (32 atoms, 12 k-points, light settings): 2.2 min (bands at 12 k-points) and 2.5 min (bands at 18 k-points) on 16 vCPUs (AMD EPYC).", "r²SCAN+SOC single point with band energies, 5 runs (32 atoms, 24 k-points): from 46 s to 2.3 min (both of those: bands at 116 k-points) on 16 vCPUs (Intel Xeon), summing to 7.1 min.", "BoltzTraP2, band interpolation and Boltzmann transport, 3 runs (32 atoms, 14 bands): from 12 s (720 irreducible k-points) to 14 s (385 irreducible k-points) on 4 vCPUs (AMD EPYC), summing to 38 s.", "BoltzTraP2, band interpolation and search for valleys (32 atoms, 14 bands, 143 irreducible k-points): 2 s on 4 vCPUs (AMD EPYC).", "Together these used 4.0 vCPU-hours."]}}